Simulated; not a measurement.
{"formula": "Y2Cu2Te", "space_group": "P-6m2", "property": "electron–phonon coupling and superconductivity", "method": {"name": "Harmonic phonons and their coupling to the electrons by linear response in PBEsol, with spin–orbit coupling, and then the isotropic Eliashberg equations, with an assumed μ* of 0.13, the conventional value (arXiv:cond-mat/9604124), which we take at the phonons' root mean square energy", "program": "dft", "known_error": "In our tests on 11 heavy superconductors it gave 0.4 to 3.4 times the measured transition temperatures, and typically 0.8 times."}, "notes": ["The mesh of phonons stands for a supercell 12 Å wide. The electrons' smearing of 0.4 eV, with which the phonons were calculated, can hide a weak charge-density wave. For the sums over the Fermi surface, the phonons and their coupling were interpolated onto a much denser mesh.", "Spin fluctuations are left out, and if they are strong here they would lower the transition, or remove it.", "A transition temperature of zero means that none was found down to 0.1 K.", "Our own script gets the gap at 0 K, which is Δ and not 2Δ, from the isotropic transition by Mitrović's fit, the coherence length from that gap, and the penetration depth from λ and the plasma energy, as means over directions for a crystal without defects.", "It's in PBEsol since we don't run r²SCAN's linear response with spin–orbit coupling."], "caution": "Some of these results are doubtful; see the notes after them.", "values": {"electron_phonon_coupling_lambda": 0.39, "lambda_by_the_element_that_moves": {"Y": 0.17, "Cu": 0.12, "Te": 0.1}, "three_lowest_branches_share_of_lambda_percent": 40, "most_strongly_coupled_share_of_the_zone_that_gives_half_of_lambda_percent": 35, "superconducting_temperature_K": 0.17, "superconducting_temperature_at_other_mu_star_K": {"0.10": 0.41, "0.16": 0}, "superconducting_temperature_anisotropic_K": 0.22, "superconducting_temperature_by_mcmillans_formula_K": 0.2, "superconducting_temperature_by_allen_and_dynes_formula_K": 0.21, "superconducting_gap_meV": 0.025, "london_penetration_depth_nm": 71, "coherence_length_nm": 2200, "sommerfeld_coefficient_with_phonon_enhancement_mJ_per_K2_per_mol_of_formula_units": 11, "states_of_both_spins_at_fermi_level_per_eV_per_atom": 0.69, "plasma_energy_eV": 3.3, "root_mean_square_fermi_speed_1e6_m_per_s": 0.37, "coupling_weighted_logarithmic_mean_phonon_energy_meV": 11, "coupling_weighted_root_mean_square_phonon_energy_meV": 14, "lambda_times_mean_square_phonon_energy_meV2": 74, "phonon_energy_below_which_half_of_lambda_lies_meV": 12, "highest_phonon_energy_meV": 32}, "structure": {"cell": {"a": 4.124, "c": 7.87}, "sites": [["Y", "2g", 0, 0, 0.2333], ["Cu", "1c", "1/3", "2/3", 0], ["Cu", "1e", "2/3", "1/3", 0], ["Te", "1d", "1/3", "2/3", 0.5]], "relaxed_in": "r²SCAN", "starting_structure": "a guess, made by putting other elements into another crystal's structure, and relaxing or resizing it with learned potentials"}, "ground_state": {"method": "r²SCAN", "program": "dft", "energy_above_hull_meV_per_atom": 0, "magnetic_order": "none"}, "notes_on_the_results": {"notes": ["The values aren't for the structure given, but for the one to which it relaxes again in PBEsol without spin–orbit coupling, where its volume is 3.6% smaller.", "The density of states is averaged over much less than 0.1 eV, and a mean over that range differs from it.", "The anisotropic transition temperature is from equations that let the gap vary over the Fermi surface, and follow the density of states away from the Fermi level. At a quarter of that temperature, the middle 90% of the states at the Fermi level have gaps of 0.020 to 0.042 meV, a spread of 70% of their mean. With a transition under 1 K, that spread is unsure, and isn't among the values.", "With an eighth of the points on the mesh for the Fermi surface, λ comes out within 1%, and the transition within 0.1 K. The full mesh's density of states is within 3% of the converged one. The phonons' own mesh wasn't refined. At q = (0.5, 0, 0) and q = (0.5, 0, 0.5) in the reciprocal axes of the cell that is given, where a distortion would double the primitive cell, the phonons are merely interpolated, so an instability there could be missed."]}, "run_times": {"this_property": ["PBEsol single point, 2 runs (5 atoms): 6 s (108 k-points) and 14 s (1,008 k-points) on 4 vCPUs (Intel Xeon).", "PBEsol relaxation (5 atoms, 405 k-points, 5 steps): 20 s on 4 vCPUs (Intel Xeon).", "PBEsol+SOC DFPT electron–phonon coupling with its ground state, Boltzmann resistivity and Eliashberg equations (5 atoms, 486 k-points, 18-point q-mesh, 9,216-point fine k- and q-mesh): 34 min on 60 vCPUs (Intel Xeon).", "Together these used 34 vCPU-hours."]}}